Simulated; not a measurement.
{"formula": "Cs2Ag2NpSe4", "space_group": "C2/m", "property": "Bader charges", "method": {"name": "r²SCAN+rVV10, with Bader's analysis of the density", "program": "our DFT code", "known_error": "In our tests on over 100 crystals, our DFT code's and VASP's mean charges of an element differed by 0.01 e in the median, and by about 0.3 e at most, in perchlorates, where our DFT code's match a calculation with all the electrons."}, "notes": ["Sites are numbered by element in the order of the structure's list, and are given only where an element's atoms differ by 0.05 e or more.", "A Bader charge is not an oxidation state: in a salt it's usually smaller, and in an alloy it also counts how the atoms share the space.", "Our own script averages the atoms' charges, and gives any maximum of the density on a bond between two like atoms of a non-metal or metalloid to those atoms.", "The values leave out spin–orbit coupling.", "The remaining notes are on the crystal's structure and ground state.", "A partly filled 5f shell has several states in r²SCAN, and a calculation can end in one that is up to 0.1 eV per atom above the lowest, with another gap and another ranking of the magnetic orders.", "The ground state's moments on neptunium are the spins alone, without the orbital moments that spin–orbit coupling brings. The real moments on neptunium, and their order, may be quite different, or they may vanish.", "r²SCAN puts the filled 5f levels of neptunium too high and the empty ones too low, so the real gap may be much wider than r²SCAN's.", "r²SCAN+rVV10 can choose the wrong magnetic order, or give one to a crystal that really has none."], "values": {"mean_charges_e": {"Cs": 0.77, "Ag": 0.23, "Np": 1.9, "Se": -0.98}, "charges_of_unlike_sites_e": {"Se1": -0.89, "Se2": -1.06}, "mean_basin_volumes_Å3": {"Cs": 36.7, "Ag": 20.3, "Np": 20.5, "Se": 32.7}}, "structure": {"cell": {"a": 15.562, "b": 4.276, "c": 8.418, "beta": 108.74}, "sites": [["Cs", "4i", 0.1357, 0, 0.5681], ["Ag", "4i", 0.318, 0, 0.0189], ["Np", "2a", 0, 0, 0], ["Se", "4i", 0.1885, 0, 0.1784], ["Se", "4i", 0.487, 0, 0.223]], "relaxed_in": "r²SCAN+rVV10", "starting_structure": "a calculated one from the Alexandria database"}, "ground_state": {"method": "r²SCAN+rVV10", "program": "our DFT code", "energy_above_hull_meV_per_atom": 0, "magnetic_order": "antiferromagnetic"}, "run_times": {"this_property": ["Our DFT code, r²SCAN+rVV10 single point with Bader charges (18 atoms, 80 k-points, spin-polarised): 10 min on 32 vCPUs (Intel Xeon)."]}}